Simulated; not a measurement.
{"formula": "CaAgSi", "space_group": "Imm2", "property": "electric field gradients and quadrupole couplings", "method": {"name": "r²SCAN", "program": "our DFT code", "known_error": "In our tests on 74 crystals, 83 quadrupole couplings of various elements lay typically 10% from the measured ones, and within 25% four times in five, though small ones can be far off."}, "notes": ["The gradients are for atoms at rest. Vzz is the tensor's principal value of largest size. A coupling is the size of eQVzz/h, for the isotope's tabulated quadrupole moment Q (Stone, IAEA, INDC(NDS)-0833, 2021). A site's number counts its element's sites in the structure's order."], "caution": "Some of these results are doubtful; see the notes after them.", "structure": {"cell": {"a": 4.536, "b": 6.973, "c": 7.788}, "sites": [["Ca", "2a", 0, 0, 0], ["Ca", "2b", 0, 0.5, 0.0693], ["Ag", "4d", 0, 0.2204, 0.3716], ["Si", "4d", 0, 0.3179, 0.7036]], "relaxed_in": "r²SCAN", "starting_structure": "a calculated one from the Open Quantum Materials Database"}, "values": {"sites": {"Ca1": {"Vzz_1e21_V_per_m2": 1.01, "asymmetry": 0.55, "Vzz_axis": "along c", "isotope": "43Ca", "quadrupole_coupling_size_MHz": 0.999, "highest_NQR_line_MHz": 0.207}, "Ca2": {"Vzz_1e21_V_per_m2": 0.88, "asymmetry": 0.05, "Vzz_axis": "along a", "isotope": "43Ca", "quadrupole_coupling_size_MHz": 0.867, "highest_NQR_line_MHz": 0.186}, "Ag": {"Vzz_1e21_V_per_m2": 17.8, "asymmetry": 0.12}, "Si": {"Vzz_1e21_V_per_m2": 3.0, "asymmetry": 0.03}}}, "ground_state": {"method": "r²SCAN", "program": "our DFT code", "energy_above_hull_meV_per_atom": 1, "magnetic_order": "none"}, "notes_on_the_results": {"notes": ["At Ag and Si, a coarser mesh of k-points may change the gradient by up to a quarter, or by 0.04 × 10²¹ V/m² where it is small.", "The remaining notes are on the crystal's structure and ground state.", "Only estimates put some other structures of this formula higher, so one may still be lower. They rest partly on a stored DFT result in VASP's r²SCAN, shifted by a fit to the scale of our DFT code's r²SCAN, and partly on a structure that a learned potential relaxed, and DFT didn't."]}, "run_times": {"this_property": ["Our DFT code, r²SCAN single point with electric field gradients (6 atoms, 3,456 k-points): 19 s on 16 vCPUs (AMD EPYC).", "Our DFT code, r²SCAN single point with electric field gradients (6 atoms, 1,536 k-points): 25 s on 4 vCPUs (AMD EPYC).", "Together these used 6.7 vCPU-minutes."]}}